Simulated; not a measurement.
{"formula": "AgGaS0.75Se1.25", "space_group": "I-42d", "property": "random alloy", "of": {"alloy": "AgGa(S1-xSex)2", "x": 0.625}, "method": {"name": "r²SCAN on a special quasirandom cell of 96 atoms, at 0 K and without the entropy of mixing; the gap is HSE06's without spin–orbit coupling, self-consistent on one k-point, plus what a dense mesh adds in the end members, and with degenerate band edges averaged", "program": "The DFT code, and icet 4.0 for the arrangement", "known_error": "In our tests on 14 alloys of tetrahedral semiconductors, the gap (with spin–orbit coupling, where that was calculated) was on average 0.2 eV narrower than the measured one (mostly at low temperature); outside the nitrides the bowing was on average 0.1 eV off, and usually too small; and six alloys' interaction parameters lay on average 0.03 eV from those fitted to phase diagrams, usually above."}, "notes": ["The gap with spin–orbit coupling is HSE06's, less the 0.03 eV that the coupling takes from the end members' gaps in r²SCAN, in proportion.", "The distances are means over each shared site's 4 nearest atoms.", "The formation energy is relative to fcc Ag, α-Ga, trigonal Se and orthorhombic S₈."], "values": {"band_gap_eV": 1.67, "band_gap_with_spin_orbit_eV": 1.64, "gap_type": "direct", "valence_top_at": "Γ", "conduction_bottom_at": "Γ", "bowing_at_this_x_eV": 0.2, "end_members_gaps_in_this_structure_eV": {"AgGaS2": 2.25, "AgGaSe2": 1.4}, "mixing_energy_meV_per_atom": 5.0, "interaction_parameter_eV_per_shared_site": 0.042, "formation_energy_eV_per_atom": -0.571, "density_g_per_cm3": 5.3, "volume_Å3_per_atom": 23.53, "volume_above_vegards_law_percent": -0.2, "mean_nearest_neighbour_distances_Å": {"Ag–S": 2.55, "Ag–Se": 2.66, "Ga–S": 2.3, "Ga–Se": 2.41}}, "structure": {"cell": {"a": 5.916, "c": 10.757}, "sites": [["Ag", "4a", 0, 0, 0], ["Ga", "4b", 0, 0, 0.5], [{"S": 0.375, "Se": 0.625}, "8d", 0.2847, 0.25, 0.125]], "relaxed_in": "r²SCAN", "starting_structure": "one between the relaxed AgGaS2 and AgGaSe2, both begun in the structure of AgGaS2, which is a measured one from the Crystallography Open Database"}, "ground_state": {"method": "r²SCAN", "program": "dft", "energy_above_hull_meV_per_atom": 5}, "notes_on_the_results": {"notes": ["The structure is the supercell's average, in AgGaS2's symmetry, and the atoms lie up to 0.28 Å from its sites. A learned potential took the relaxation's first steps, and DFT finished it."]}, "run_times": {"this_property": ["r²SCAN single point, 2 runs (8 atoms): 9 s (75 k-points, spin-polarised) and 10 s (245 k-points) on 4 vCPUs (AMD EPYC).", "r²SCAN relaxation (8 atoms, 75 k-points, 5 steps): 10 s on 4 vCPUs (AMD EPYC).", "r²SCAN single point with band energies, 2 runs (8 atoms, 75 k-points): 6 s (bands at 3 k-points) and 9 s (bands at 38 k-points) on 4 vCPUs (AMD EPYC).", "The learned potential PET-MAD, first guess at the structure, which DFT may not use (8 atoms): 10 s on 4 vCPUs (Intel Xeon).", "r²SCAN single point, 5 runs (8 atoms): from 15 s (6×6×6 k-mesh) to 23 s (96 k-points) on 4 vCPUs (Intel Xeon), summing to 86 s.", "r²SCAN relaxation (8 atoms, 5×5×5 k-mesh, 4 steps): 18 s on 4 vCPUs (Intel Xeon).", "r²SCAN relaxation (96 atoms, 2×2×2 k-mesh, 4 steps): 2.0 min on 16 vCPUs (Intel Xeon).", "r²SCAN single point with band energies, 4 runs (8 atoms): from 7 s (12 k-points, bands at 4 k-points) to 28 s (5×5×5 k-mesh, bands at 70 k-points) on 4 vCPUs (Intel Xeon), summing to 57 s.", "r²SCAN single point with band energies (96 atoms, 1 k-point, bands at 1 k-point): 39 s on 16 vCPUs (Intel Xeon).", "The learned potential PET-MAD, relaxations of the shaken end members, with the choice of their supercell (96 atoms): 35 s on 4 vCPUs (Intel Xeon).", "HSE06 single point with band energies, 4 runs (8 atoms, bands at 4 k-points): from 21 s (12 k-points) to 43 s (75 k-points) on 16 vCPUs (Intel Xeon), summing to 1.9 min.", "icet and the learned potential PET-MAD, search for a special quasirandom structure, and its relaxation to start DFT from (96 atoms): 47 s on 4 vCPUs (Intel Xeon).", "r²SCAN+SOC single point with band energies, 2 runs (8 atoms, 12 k-points, bands at 4 k-points): 17 to 28 s each on 4 vCPUs (Intel Xeon).", "HSE06 single point with unfolded bands (96 atoms, 1 k-point, bands at 1 k-point): 31 min on 32 vCPUs (Intel Xeon).", "Together these used 18 vCPU-hours.", "Its runs, timed or not, include those on its pure end members."]}}